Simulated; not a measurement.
{"material": "VB on c-BN(001)", "family": "contacts to nitride semiconductors", "design": {"semiconductor": "c-BN", "face": "(001)", "contact": "VB"}, "name": "VB on c-BN(001)", "semiconductor": "c-BN", "semiconductor_face": "(001)", "contact": "VB", "contact_structure": "relaxed from COD 2107291", "contact_space_group": "Cmcm", "spin": "none, so any magnetic order is left out", "terminating_element": null, "segregated_element": null, "method": "Periodic cells of alternating semiconductor and contact, each with two interfaces and its own orientation of the contact, which takes the strain. The learned potential PET-MAD chose each cell's endings and arrangement. Our DFT code then relaxed all but the semiconductor's middle in r²SCAN (PAW, 480 eV). A barrier joins r²SCAN's Fermi level to the bulk's HSE06 band edges through the electrostatic potential in that middle, with spin–orbit coupling in the valence edge. It and the interface energy are means of the cell's two interfaces. The interface energy is against the bulk semiconductor and the strained contact, whose strain energy is the learned potential's, at the chemical potentials given, which are in the middle of any range that is left free, and against the pure element for any added atoms. That with no reservoir has each cell at the potentials that favour it least, of those that the two crystals allow. A relaxation has settled once its forces are under 0.12 eV/Å and the next step promises under 0.03 eV, or once they are under 0.35 eV/Å and two steps have gained under 0.03 eV.", "check_against_measurements": {"summary": "This method failed its comparison with measurements on such contacts. Against published electron barriers of 13 contacts on GaN and AlN, it was 1.16 eV off (root mean square), though studies of n-type and p-type layers differ by more than that among themselves. Within one study, the difference between two contacts was 1.00 eV off, which is worse than the 0.42 eV of predicting none. AlGaN₂, BN, most compounds and interface energies are unchecked. That comparison came before the search was made to favour stoichiometric faces, and a rerun of most of its cases was still worse than predicting none. The calculated gaps of GaN and AlN are 3.15 and 5.61 eV, against a measured 3.43 (Liu et al., MRS Proceedings) and 6.02 (Physical Review B 82, 075208, 2010). So these values are this method's, and aren't known to be a real contact's.", "properties": {}}, "notes": ["every interface is clean and at 0 K; the search lets the outer 3 to 4 Å of each crystal mix, which for a reactive metal can take up most or all of the contact, as that may be only 11 Å thick", "the search is short and can miss the lowest arrangement, and the barriers have no image lowering or band bending", "the k-mesh is shifted to leave out the zone's centre, so states at a band's very edge aren't sampled; a negative barrier means that the Fermi level lies in the band, and its size is rough", "VASP supplied the band edges' small steps from the k-mesh to the true extrema, and the spin–orbit shift", "in choosing the cells, any more or less N than a stoichiometric face has was priced at whichever end of the semiconductor's range of chemical potentials favours it least"], "electron_barrier_eV": 2.85, "hole_barrier_eV": 2.93, "hse06_band_gap_eV": 5.78, "interface_energy_J_per_m2": 4.87, "interface_energy_with_no_reservoir_J_per_m2": 5.84, "values_are": "means over the cells", "cells_without_a_result": 0, "barrier_standard_error_eV": 0.29, "barrier_standard_error_is": "from the difference between a cell's two interfaces", "chemical_potentials_against_the_elements_eV": {"B": -0.92, "N": -1.72, "V": -0.92}, "cells": [{"contact_face": "(110)", "contact_strains_percent": [5.2, -1.9], "area_angstrom2": 39.2, "formula": "B78N56V30", "electron_barrier_eV": 2.92, "hole_barrier_eV": 2.86, "interface_energy_J_per_m2": 4.43, "rough_electron_barriers_at_the_semiconductors_upper_and_lower_faces_from_the_field_in_its_middle_eV": [2.66, 3.17], "k_mesh": [6, 4, 1], "largest_force_eV_per_angstrom": 0.339, "relaxation_settled": true, "thickest_mixed_layer_angstrom": 0.0, "contact_atoms": 54, "contact_atoms_over_3.6_angstrom_from_the_semiconductors": 29, "structure_from_the_learned_potential": {"lattice_angstrom": [[5.11, 0.0, 0.0], [0.0, 7.665, 0.0], [1.69, 0.394, 30.292]], "species": ["V", "V", "V", "B", "B", "B", "B", "B", "B", "V", "V", "V", "V", "V", "V", "N", "N", "N", "N", "N", "B", "B", "B", "B", "B", "B", "N", "N", "N", "N", "N", "N", "B", "B", "B", "B", "B", "B", "N", "N", "N", "N", "N", "N", "B", "B", "B", "B", "B", "B", "N", "N", "N", "N", "N", "N", "B", "B", "B", "B", "B", "B", "N", "N", "N", "N", "N", "N", "B", "B", "B", "B", "B", "B", "N", "N", "N", "N", "N", "N", "B", "B", "B", "B", "B", "B", "N", "N", "N", "N", "N", "N", "B", "B", "B", "B", "B", "B", "N", "N", "N", "N", "N", "N", "B", "B", "B", "B", "B", "B", "N", "N", "N", "N", "N", "N", "B", "B", "B", "B", "B", "B", "N", "N", "N", "V", "V", "V", "V", "V", "V", "B", "B", "B", "B", "B", "B", "V", "V", "V", "V", "V", "V", "B", "B", "B", "B", "B", "B", "V", "V", "V", "V", "V", "V", "B", "B", "B", "B", "B", "B", "V", "V", "V"], "cartesian_positions_angstrom": [[3.094, 0.517, -11.95], [4.791, 5.621, -11.927], [1.377, 3.066, -11.913], [1.376, 6.862, -11.175], [3.086, 4.301, -11.148], [4.763, 1.744, -11.07], [4.897, 7.595, -10.804], [1.477, 5.049, -10.798], [3.152, 2.44, -10.782], [3.188, 6.254, -9.966], [1.432, 1.181, -9.874], [4.738, 3.596, -9.7], [0.626, 6.369, -9.192], [2.308, 3.816, -9.172], [3.898, 0.894, -9.155], [2.259, 7.554, -8.634], [3.871, 5.148, -8.27], [1.228, 2.488, -8.184], [3.806, 2.531, -8.098], [1.315, 5.102, -7.964], [5.096, 2.549, -7.253], [2.812, 7.668, -7.233], [0.006, 5.074, -7.222], [2.541, 2.55, -7.216], [2.581, 5.138, -7.191], [4.758, 0.013, -7.155], [2.545, 1.274, -6.333], [5.092, 6.395, -6.327], [5.1, 1.264, -6.327], [2.603, 6.404, -6.315], [5.095, 3.815, -6.31], [2.571, 3.834, -6.293], [1.283, 6.409, -5.424], [1.271, 1.266, -5.426], [1.276, 3.835, -5.406], [3.837, 3.821, -5.395], [3.821, 1.289, -5.393], [3.836, 6.381, -5.376], [1.277, 5.119, -4.527], [1.277, 7.669, -4.522], [1.275, 2.551, -4.519], [3.832, 0.005, -4.505], [3.837, 5.106, -4.502], [3.833, 2.55, -4.503], [2.555, 0.002, -3.605], [2.552, 2.553, -3.608], [2.552, 5.112, -3.611], [5.11, 0.002, -3.604], [5.114, 2.551, -3.608], [5.115, 5.112, -3.612], [2.555, 1.278, -2.71], [2.555, 3.832, -2.71], [2.555, 6.387, -2.71], [5.11, 1.278, -2.71], [5.11, 3.832, -2.71], [5.11, 6.387, -2.71], [3.832, 6.387, -1.807], [3.832, 1.278, -1.807], [3.832, 3.832, -1.807], [1.278, 6.387, -1.807], [1.278, 1.278, -1.807], [1.278, 3.832, -1.807], [3.832, 7.665, -0.903], [3.832, 2.555, -0.903], [3.832, 5.11, -0.903], [1.278, 7.665, -0.903], [1.278, 2.555, -0.903], [1.278, 5.11, -0.903], [0.0, 5.11, 0.0], [0.0, 0.0, 0.0], [0.0, 2.555, 0.0], [2.555, 5.11, 0.0], [2.555, 0.0, 0.0], [2.555, 2.555, 0.0], [0.0, 6.387, 0.903], [0.0, 1.278, 0.903], [0.0, 3.832, 0.903], [2.555, 6.387, 0.903], [2.555, 1.278, 0.903], [2.555, 3.832, 0.903], [1.278, 3.832, 1.807], [1.278, 6.387, 1.807], [1.278, 1.278, 1.807], [3.832, 3.832, 1.807], [3.832, 6.387, 1.807], [3.832, 1.278, 1.807], [1.278, 5.11, 2.71], [1.278, 7.665, 2.71], [1.278, 2.555, 2.71], [3.832, 5.11, 2.71], [3.832, 7.665, 2.71], [3.832, 2.555, 2.71], [2.552, 2.556, 3.592], [2.547, 5.109, 3.603], [2.551, -0.002, 3.594], [0.004, 2.555, 3.595], [0.01, 5.111, 3.61], [0.004, -0.003, 3.599], [2.543, 1.275, 4.489], [5.108, 1.273, 4.49], [2.551, 6.388, 4.516], [2.55, 3.829, 4.517], [0.006, 3.83, 4.519], [0.0, 6.393, 4.53], [3.825, 1.281, 5.356], [1.262, 1.277, 5.373], [3.833, 3.803, 5.387], [3.823, 6.4, 5.399], [1.284, 3.816, 5.415], [1.289, 6.407, 5.421], [3.819, 2.537, 6.282], [3.803, 7.668, 6.293], [1.252, 2.521, 6.312], [3.862, 5.097, 6.318], [1.28, 0.019, 6.343], [1.324, 5.129, 6.371], [5.074, 0.068, 7.135], [2.538, 2.275, 7.144], [2.636, 5.138, 7.163], [2.552, 0.366, 7.184], [5.059, 2.511, 7.244], [0.027, 5.039, 7.24], [5.092, 3.778, 8.088], [4.928, 1.163, 8.149], [2.865, 5.422, 8.538], [3.086, 1.485, 9.093], [4.766, 6.765, 9.135], [1.5, 4.157, 9.2], [3.977, 4.135, 9.81], [2.213, 6.696, 9.893], [0.515, 1.532, 9.967], [2.231, 2.798, 10.695], [0.5, 5.39, 10.693], [3.881, 0.25, 10.751], [0.607, 3.509, 11.062], [2.29, 0.97, 11.085], [3.996, 6.082, 11.084], [3.997, 2.217, 11.876], [0.566, 7.328, 11.889], [2.278, 4.768, 11.902], [3.067, 7.306, 12.721], [4.78, 4.748, 12.696], [1.379, 2.205, 12.728], [1.352, 5.996, 13.536], [3.066, 3.444, 13.535], [4.762, 0.891, 13.539], [1.448, 4.158, 13.896], [3.157, 1.606, 13.894], [4.852, 6.71, 13.894], [4.842, 2.848, 14.712], [1.433, 0.291, 14.71], [3.136, 5.398, 14.713], [3.928, 0.276, 15.536], [0.52, 5.382, 15.535], [2.223, 2.83, 15.536], [2.206, 6.626, 16.355], [3.91, 4.068, 16.365], [0.505, 1.521, 16.353], [2.299, 4.785, 16.719], [4.003, 2.239, 16.715], [0.6, 7.342, 16.707], [0.586, 3.473, 17.55], [2.285, 0.933, 17.529], [3.995, 6.03, 17.521]]}, "structure_relaxed_in_r2scan": {"lattice_angstrom": [[5.11, 0.0, 0.0], [0.0, 7.665, 0.0], [1.642, 0.386, 30.236]], "species": ["V", "V", "V", "B", "B", "B", "B", "B", "B", "V", "V", "V", "V", "V", "V", "N", "N", "N", "N", "N", "B", "B", "B", "B", "B", "B", "N", "N", "N", "N", "N", "N", "B", "B", "B", "B", "B", "B", "N", "N", "N", "N", "N", "N", "B", "B", "B", "B", "B", "B", "N", "N", "N", "N", "N", "N", "B", "B", "B", "B", "B", "B", "N", "N", "N", "N", "N", "N", "B", "B", "B", "B", "B", "B", "N", "N", "N", "N", "N", "N", "B", "B", "B", "B", "B", "B", "N", "N", "N", "N", "N", "N", "B", "B", "B", "B", "B", "B", "N", "N", "N", "N", "N", "N", "B", "B", "B", "B", "B", "B", "N", "N", "N", "N", "N", "N", "B", "B", "B", "B", "B", "B", "N", "N", "N", "V", "V", "V", "V", "V", "V", "B", "B", "B", "B", "B", "B", "V", "V", "V", "V", "V", "V", "B", "B", "B", "B", "B", "B", "V", "V", "V", "V", "V", "V", "B", "B", "B", "B", "B", "B", "V", "V", "V"], "cartesian_positions_angstrom": [[3.114, 0.532, -11.902], [4.814, 5.637, -11.902], [1.385, 3.088, -11.886], [1.413, 6.873, -11.147], [3.111, 4.308, -11.122], [4.781, 1.752, -11.043], [4.92, 7.606, -10.78], [1.503, 5.062, -10.776], [3.166, 2.447, -10.758], [3.212, 6.252, -9.95], [1.442, 1.195, -9.872], [4.733, 3.572, -9.703], [0.673, 6.424, -9.149], [2.319, 3.826, -9.162], [3.943, 0.855, -9.088], [2.271, 7.569, -8.619], [3.857, 5.129, -8.273], [1.212, 2.496, -8.198], [3.799, 2.527, -8.097], [1.304, 5.107, -7.955], [5.09, 2.546, -7.255], [2.781, 7.669, -7.213], [-0.008, 5.069, -7.228], [2.532, 2.536, -7.224], [2.581, 5.14, -7.202], [4.804, 0.01, -7.162], [2.54, 1.272, -6.328], [5.087, 6.394, -6.329], [5.105, 1.262, -6.326], [2.609, 6.406, -6.316], [5.092, 3.815, -6.32], [2.574, 3.831, -6.306], [1.28, 6.408, -5.442], [1.271, 1.263, -5.432], [1.278, 3.838, -5.434], [3.836, 3.815, -5.41], [3.822, 1.289, -5.405], [3.838, 6.384, -5.384], [1.28, 5.117, -4.53], [1.281, 7.664, -4.524], [1.276, 2.558, -4.529], [3.833, 0.008, -4.502], [3.837, 5.104, -4.509], [3.834, 2.548, -4.504], [2.553, 0.0, -3.608], [2.55, 2.553, -3.613], [2.558, 5.111, -3.615], [5.116, 0.001, -3.61], [5.117, 2.553, -3.613], [5.113, 5.112, -3.615], [2.555, 1.278, -2.71], [2.555, 3.832, -2.71], [2.555, 6.387, -2.71], [5.11, 1.278, -2.71], [5.11, 3.832, -2.71], [5.11, 6.387, -2.71], [3.832, 6.387, -1.807], [3.832, 1.278, -1.807], [3.832, 3.832, -1.807], [1.278, 6.387, -1.807], [1.278, 1.278, -1.807], [1.278, 3.832, -1.807], [3.832, 7.665, -0.903], [3.832, 2.555, -0.903], [3.832, 5.11, -0.903], [1.278, 7.665, -0.903], [1.278, 2.555, -0.903], [1.278, 5.11, -0.903], [0.0, 5.11, 0.0], [0.0, 0.0, 0.0], [0.0, 2.555, 0.0], [2.555, 5.11, 0.0], [2.555, 0.0, 0.0], [2.555, 2.555, 0.0], [0.0, 6.387, 0.903], [0.0, 1.278, 0.903], [0.0, 3.832, 0.903], [2.555, 6.387, 0.903], [2.555, 1.278, 0.903], [2.555, 3.832, 0.903], [1.278, 3.832, 1.807], [1.278, 6.387, 1.807], [1.278, 1.278, 1.807], [3.832, 3.832, 1.807], [3.832, 6.387, 1.807], [3.832, 1.278, 1.807], [1.278, 5.11, 2.71], [1.278, 7.665, 2.71], [1.278, 2.555, 2.71], [3.832, 5.11, 2.71], [3.832, 7.665, 2.71], [3.832, 2.555, 2.71], [2.553, 2.557, 3.604], [2.552, 5.116, 3.612], [2.553, 0.003, 3.602], [0.003, 2.561, 3.607], [0.006, 5.12, 3.617], [0.002, 0.0, 3.607], [2.55, 1.276, 4.502], [5.113, 1.276, 4.501], [2.561, 6.394, 4.519], [2.561, 3.834, 4.515], [0.011, 3.841, 4.522], [0.014, 6.396, 4.539], [3.831, 1.291, 5.38], [1.268, 1.292, 5.396], [3.839, 3.819, 5.409], [3.831, 6.399, 5.414], [1.291, 3.83, 5.429], [1.308, 6.401, 5.442], [3.81, 2.546, 6.297], [3.817, 7.668, 6.299], [1.258, 2.54, 6.318], [3.87, 5.109, 6.321], [1.295, 0.021, 6.343], [1.329, 5.12, 6.376], [5.096, 0.057, 7.138], [2.522, 2.348, 7.166], [2.647, 5.163, 7.153], [2.566, 0.336, 7.214], [5.065, 2.502, 7.25], [0.023, 5.066, 7.275], [5.074, 3.756, 8.075], [4.94, 1.145, 8.155], [2.856, 5.451, 8.54], [3.103, 1.541, 9.076], [4.72, 6.813, 9.119], [1.475, 4.192, 9.174], [3.968, 4.194, 9.778], [2.209, 6.731, 9.87], [0.491, 1.539, 9.989], [2.213, 2.83, 10.681], [0.487, 5.428, 10.68], [3.855, 0.278, 10.763], [0.586, 3.547, 11.058], [2.282, 1.022, 11.061], [3.984, 6.112, 11.084], [3.985, 2.25, 11.872], [0.563, 7.368, 11.88], [2.275, 4.798, 11.891], [3.042, 7.34, 12.72], [4.749, 4.782, 12.694], [1.358, 2.241, 12.717], [1.334, 6.015, 13.522], [3.048, 3.465, 13.527], [4.747, 0.911, 13.53], [1.435, 4.187, 13.875], [3.141, 1.633, 13.878], [4.837, 6.739, 13.878], [4.835, 2.866, 14.694], [1.425, 0.309, 14.691], [3.126, 5.415, 14.698], [3.901, 0.3, 15.529], [0.496, 5.406, 15.521], [2.198, 2.852, 15.521], [2.188, 6.637, 16.338], [3.891, 4.078, 16.343], [0.486, 1.531, 16.338], [2.28, 4.805, 16.69], [3.987, 2.261, 16.694], [0.583, 7.363, 16.685], [0.577, 3.48, 17.528], [2.275, 0.942, 17.501], [3.988, 6.032, 17.498]]}}, {"contact_face": "(111)", "contact_strains_percent": [1.2, -1.9], "area_angstrom2": 52.2, "formula": "B107N74V36", "electron_barrier_eV": 2.79, "hole_barrier_eV": 2.99, "interface_energy_J_per_m2": 5.32, "rough_electron_barriers_at_the_semiconductors_upper_and_lower_faces_from_the_field_in_its_middle_eV": [2.27, 3.31], "k_mesh": [6, 4, 1], "largest_force_eV_per_angstrom": 0.325, "relaxation_settled": true, "thickest_mixed_layer_angstrom": 0.0, "contact_atoms": 71, "contact_atoms_over_3.6_angstrom_from_the_semiconductors": 38, "structure_from_the_learned_potential": {"lattice_angstrom": [[-5.11, 0.0, 0.0], [-2.555, -10.22, 0.0], [0.577, -3.008, 29.525]], "species": ["B", "B", "B", "V", "V", "V", "V", "V", "V", "B", "B", "B", "B", "B", "V", "B", "V", "V", "V", "B", "V", "V", "B", "B", "N", "N", "N", "N", "N", "B", "B", "B", "B", "B", "B", "B", "B", "N", "N", "N", "N", "N", "N", "N", "N", "B", "B", "B", "B", "B", "B", "B", "B", "N", "N", "N", "N", "N", "N", "N", "N", "B", "B", "B", "B", "B", "B", "B", "B", "N", "N", "N", "N", "N", "N", "N", "N", "B", "B", "B", "B", "B", "B", "B", "B", "N", "N", "N", "N", "N", "N", "N", "N", "B", "B", "B", "B", "B", "B", "B", "B", "N", "N", "N", "N", "N", "N", "N", "N", "B", "B", "B", "B", "B", "B", "B", "B", "N", "N", "N", "N", "N", "N", "N", "N", "B", "B", "B", "B", "B", "B", "B", "B", "N", "N", "N", "N", "N", "N", "N", "N", "B", "B", "B", "B", "B", "B", "B", "B", "N", "N", "N", "N", "N", "N", "N", "N", "B", "B", "B", "B", "B", "B", "B", "B", "N", "N", "N", "N", "N", "B", "V", "B", "V", "V", "V", "V", "V", "B", "B", "B", "B", "B", "B", "V", "V", "V", "V", "V", "V", "B", "B", "B", "B", "B", "B", "V", "V", "V", "V", "V", "V", "B", "B", "B", "B", "B", "B", "V", "V", "V", "V", "V", "V", "B", "B", "B"], "cartesian_positions_angstrom": [[-3.91, -7.331, -12.145], [-1.358, -3.908, -12.077], [-3.894, -0.529, -12.059], [-5.707, -6.025, -11.982], [-3.143, -9.448, -11.927], [-3.113, -2.598, -11.852], [-3.09, -5.289, -11.503], [-5.628, -8.714, -11.448], [-0.525, -1.904, -11.417], [-2.321, -7.394, -11.362], [-4.867, -3.955, -11.323], [-2.291, -0.58, -11.212], [-4.846, -5.282, -10.238], [-2.272, -8.678, -10.178], [-4.032, -7.383, -9.942], [-2.19, -1.901, -9.875], [-4.035, -0.58, -9.856], [-1.442, -3.992, -9.819], [-6.522, -6.542, -9.534], [-3.405, -5.352, -9.376], [-3.958, -3.213, -9.289], [-3.918, -9.99, -9.244], [-0.586, -1.952, -9.114], [-6.179, -8.78, -8.984], [-5.688, -10.052, -8.384], [-1.268, -5.083, -8.107], [-3.855, -7.86, -8.088], [-3.77, -4.957, -8.035], [-6.373, -7.72, -7.973], [-5.096, -5.089, -7.272], [-4.847, -2.536, -7.256], [-2.589, -7.716, -7.223], [-2.516, -5.072, -7.209], [-5.082, -7.679, -7.173], [-4.919, -10.195, -7.15], [-2.925, -2.575, -7.131], [-0.4, -0.002, -7.125], [-5.119, -1.269, -6.374], [-2.557, -1.301, -6.358], [-5.113, -3.8, -6.336], [-2.562, -6.394, -6.316], [-5.086, -6.376, -6.311], [-2.566, -8.99, -6.302], [-2.547, -3.792, -6.306], [-5.086, -8.948, -6.236], [-6.383, -6.386, -5.428], [-1.271, -3.801, -5.427], [-3.826, -6.381, -5.415], [-1.288, -1.316, -5.413], [-3.851, -1.254, -5.412], [-6.391, -8.965, -5.399], [-3.847, -3.828, -5.402], [-3.834, -8.944, -5.352], [-6.386, -5.099, -4.53], [-3.842, -2.544, -4.524], [-6.392, -7.669, -4.52], [-1.278, -2.55, -4.515], [-1.282, -0.027, -4.51], [-3.835, -5.1, -4.515], [-3.836, -0.008, -4.508], [-3.826, -7.662, -4.497], [-5.108, -10.228, -3.606], [-5.114, -7.661, -3.611], [-5.117, -5.107, -3.612], [-2.561, -10.229, -3.608], [-2.552, -7.664, -3.609], [-2.549, -5.098, -3.613], [-2.559, -2.558, -3.609], [-5.112, -2.551, -3.609], [-5.11, -8.942, -2.71], [-5.11, -6.387, -2.71], [-5.11, -3.832, -2.71], [-2.555, -8.942, -2.71], [-2.555, -6.387, -2.71], [-2.555, -3.832, -2.71], [-2.555, -1.278, -2.71], [-5.11, -1.278, -2.71], [-1.278, -1.278, -1.807], [-3.832, -8.942, -1.807], [-3.832, -6.387, -1.807], [-3.832, -1.278, -1.807], [-6.387, -8.942, -1.807], [-6.387, -6.387, -1.807], [-1.278, -3.832, -1.807], [-3.832, -3.832, -1.807], [-1.278, 0.0, -0.903], [-3.832, -7.665, -0.903], [-3.832, -5.11, -0.903], [-3.832, 0.0, -0.903], [-6.387, -7.665, -0.903], [-6.387, -5.11, -0.903], [-1.278, -2.555, -0.903], [-3.832, -2.555, -0.903], [-5.11, -2.555, 0.0], [0.0, 0.0, 0.0], [-2.555, -7.665, 0.0], [-2.555, -2.555, 0.0], [-2.555, 0.0, 0.0], [-5.11, -7.665, 0.0], [-5.11, -5.11, 0.0], [-2.555, -5.11, 0.0], [-5.11, -1.278, 0.903], [-2.555, -8.942, 0.903], [-2.555, -6.387, 0.903], [-2.555, -1.278, 0.903], [-5.11, -8.942, 0.903], [-5.11, -6.387, 0.903], [-5.11, -3.832, 0.903], [-2.555, -3.832, 0.903], [-3.832, -3.832, 1.807], [-3.832, -1.278, 1.807], [-6.387, -8.942, 1.807], [-1.278, -3.832, 1.807], [-1.278, -1.278, 1.807], [-3.832, -8.942, 1.807], [-3.832, -6.387, 1.807], [-6.387, -6.387, 1.807], [-3.832, -2.555, 2.71], [-3.832, 0.0, 2.71], [-6.387, -7.665, 2.71], [-1.278, -2.555, 2.71], [-1.278, 0.0, 2.71], [-3.832, -7.665, 2.71], [-3.832, -5.11, 2.71], [-6.387, -5.11, 2.71], [-2.554, -5.107, 3.598], [-2.55, -2.562, 3.606], [-2.552, -0.004, 3.599], [-5.112, -5.103, 3.597], [-5.109, -2.562, 3.602], [-0.001, -0.005, 3.603], [-2.562, -7.66, 3.594], [-5.107, -7.659, 3.596], [-5.116, -8.945, 4.5], [-5.114, -6.376, 4.501], [-2.565, -8.939, 4.504], [-2.563, -6.386, 4.504], [-2.549, -3.833, 4.515], [-5.107, -3.826, 4.511], [-2.547, -1.288, 4.52], [-5.104, -1.297, 4.53], [-6.396, -8.927, 5.373], [-6.401, -6.354, 5.382], [-3.847, -8.925, 5.38], [-3.838, -6.355, 5.38], [-1.268, -3.861, 5.403], [-3.828, -3.854, 5.404], [-1.274, -1.315, 5.411], [-3.813, -1.305, 5.418], [-6.382, -10.192, 6.289], [-1.272, -5.109, 6.301], [-3.877, -7.661, 6.302], [-1.256, -0.012, 6.317], [-6.412, -7.69, 6.321], [-3.837, -5.101, 6.306], [-1.266, -2.561, 6.373], [-3.787, -2.572, 6.399], [-2.547, -0.074, 7.037], [-5.162, -7.368, 7.061], [-5.08, -2.714, 7.173], [-2.6, -7.606, 7.22], [-2.536, -10.149, 7.227], [-2.552, -5.088, 7.233], [-5.111, -5.091, 7.271], [-2.504, -2.948, 7.31], [-2.618, -6.382, 8.075], [-5.201, -6.379, 8.104], [-2.672, -8.958, 8.103], [-5.146, -3.802, 8.128], [-2.6, -0.425, 8.366], [-2.387, -1.714, 9.08], [-1.701, -3.693, 9.313], [-2.243, -8.473, 9.413], [-3.988, -7.016, 9.45], [-4.231, -0.305, 9.432], [-6.597, -6.373, 9.722], [-4.187, -3.058, 9.748], [-4.076, -9.74, 9.796], [-0.82, -1.721, 9.98], [-5.808, -8.461, 10.072], [-3.276, -5.049, 10.139], [-5.816, -2.976, 11.23], [-5.774, -9.759, 11.285], [-3.198, -6.323, 11.317], [-2.476, -1.63, 11.413], [-4.986, -5.022, 11.468], [-2.44, -8.426, 11.498], [-4.979, -0.931, 11.834], [-4.936, -7.705, 11.878], [-2.381, -4.302, 11.884], [-4.198, -3.007, 12.019], [-1.602, -6.407, 12.048], [-4.179, -9.826, 12.033], [-4.11, -4.263, 13.328], [-1.562, -0.869, 13.312], [-6.649, -7.661, 13.345], [-0.784, -2.957, 13.496], [-5.89, -9.77, 13.494], [-3.32, -6.352, 13.523], [-5.834, -5.639, 13.943], [-3.289, -2.244, 13.922], [-3.279, -9.058, 13.917], [-2.509, -4.332, 14.115], [-5.068, -0.937, 14.08], [-5.056, -7.737, 14.098], [-2.438, -5.59, 15.411], [-4.995, -2.199, 15.377], [-4.994, -9.002, 15.357], [-4.218, -4.288, 15.572], [-1.671, -0.888, 15.532], [-6.774, -7.681, 15.552], [-4.171, -6.97, 15.982], [-1.614, -3.573, 16.016], [-4.171, -0.175, 15.956], [-5.95, -5.657, 16.176], [-3.392, -2.266, 16.168], [-3.396, -9.07, 16.126]]}, "structure_relaxed_in_r2scan": {"lattice_angstrom": [[-5.11, 0.0, 0.0], [-2.555, -10.22, 0.0], [0.568, -2.99, 29.511]], "species": ["B", "B", "B", "V", "V", "V", "V", "V", "V", "B", "B", "B", "B", "B", "V", "B", "V", "V", "V", "B", "V", "V", "B", "B", "N", "N", "N", "N", "N", "B", "B", "B", "B", "B", "B", "B", "B", "N", "N", "N", "N", "N", "N", "N", "N", "B", "B", "B", "B", "B", "B", "B", "B", "N", "N", "N", "N", "N", "N", "N", "N", "B", "B", "B", "B", "B", "B", "B", "B", "N", "N", "N", "N", "N", "N", "N", "N", "B", "B", "B", "B", "B", "B", "B", "B", "N", "N", "N", "N", "N", "N", "N", "N", "B", "B", "B", "B", "B", "B", "B", "B", "N", "N", "N", "N", "N", "N", "N", "N", "B", "B", "B", "B", "B", "B", "B", "B", "N", "N", "N", "N", "N", "N", "N", "N", "B", "B", "B", "B", "B", "B", "B", "B", "N", "N", "N", "N", "N", "N", "N", "N", "B", "B", "B", "B", "B", "B", "B", "B", "N", "N", "N", "N", "N", "N", "N", "N", "B", "B", "B", "B", "B", "B", "B", "B", "N", "N", "N", "N", "N", "B", "V", "B", "V", "V", "V", "V", "V", "B", "B", "B", "B", "B", "B", "V", "V", "V", "V", "V", "V", "B", "B", "B", "B", "B", "B", "V", "V", "V", "V", "V", "V", "B", "B", "B", "B", "B", "B", "V", "V", "V", "V", "V", "V", "B", "B", "B"], "cartesian_positions_angstrom": [[-3.932, -7.319, -12.139], [-1.388, -3.895, -12.058], [-3.914, -0.517, -12.046], [-5.742, -6.005, -11.984], [-3.174, -9.429, -11.924], [-3.155, -2.593, -11.836], [-3.114, -5.285, -11.502], [-5.649, -8.71, -11.473], [-0.549, -1.899, -11.412], [-2.34, -7.391, -11.346], [-4.908, -3.96, -11.311], [-2.316, -0.575, -11.21], [-4.878, -5.299, -10.234], [-2.281, -8.676, -10.172], [-4.071, -7.378, -9.954], [-2.225, -1.882, -9.871], [-4.071, -0.566, -9.832], [-1.478, -3.966, -9.783], [-6.567, -6.522, -9.489], [-3.434, -5.36, -9.362], [-3.984, -3.22, -9.295], [-3.922, -10.015, -9.252], [-0.604, -1.922, -9.093], [-6.191, -8.795, -8.959], [-5.678, -10.056, -8.379], [-1.282, -5.085, -8.098], [-3.847, -7.819, -8.091], [-3.784, -4.961, -8.03], [-6.364, -7.723, -7.983], [-5.105, -5.094, -7.266], [-4.895, -2.534, -7.275], [-2.588, -7.707, -7.226], [-2.529, -5.071, -7.205], [-5.077, -7.68, -7.184], [-4.954, -10.195, -7.146], [-2.883, -2.576, -7.158], [-0.348, -0.01, -7.172], [-5.12, -1.271, -6.38], [-2.556, -1.302, -6.362], [-5.117, -3.793, -6.348], [-2.559, -6.39, -6.317], [-5.094, -6.385, -6.318], [-2.564, -8.992, -6.314], [-2.544, -3.791, -6.31], [-5.087, -8.955, -6.245], [-6.384, -6.391, -5.435], [-1.268, -3.804, -5.433], [-3.828, -6.385, -5.428], [-1.288, -1.315, -5.424], [-3.85, -1.257, -5.43], [-6.39, -8.964, -5.409], [-3.846, -3.834, -5.416], [-3.832, -8.946, -5.374], [-6.385, -5.104, -4.524], [-3.842, -2.545, -4.53], [-6.39, -7.669, -4.514], [-1.274, -2.552, -4.512], [-1.277, -0.022, -4.508], [-3.833, -5.105, -4.518], [-3.838, -0.014, -4.508], [-3.829, -7.669, -4.499], [-5.109, -10.228, -3.609], [-5.114, -7.664, -3.612], [-5.11, -5.108, -3.62], [-2.562, -10.229, -3.606], [-2.553, -7.661, -3.613], [-2.554, -5.105, -3.622], [-2.562, -2.553, -3.616], [-5.107, -2.552, -3.612], [-5.11, -8.942, -2.71], [-5.11, -6.387, -2.71], [-5.11, -3.832, -2.71], [-2.555, -8.942, -2.71], [-2.555, -6.387, -2.71], [-2.555, -3.832, -2.71], [-2.555, -1.278, -2.71], [-5.11, -1.278, -2.71], [-1.278, -1.278, -1.807], [-3.832, -8.942, -1.807], [-3.832, -6.387, -1.807], [-3.832, -1.278, -1.807], [-6.387, -8.942, -1.807], [-6.387, -6.387, -1.807], [-1.278, -3.832, -1.807], [-3.832, -3.832, -1.807], [-1.278, 0.0, -0.903], [-3.832, -7.665, -0.903], [-3.832, -5.11, -0.903], [-3.832, 0.0, -0.903], [-6.387, -7.665, -0.903], [-6.387, -5.11, -0.903], [-1.278, -2.555, -0.903], [-3.832, -2.555, -0.903], [-5.11, -2.555, 0.0], [0.0, 0.0, 0.0], [-2.555, -7.665, 0.0], [-2.555, -2.555, 0.0], [-2.555, 0.0, 0.0], [-5.11, -7.665, 0.0], [-5.11, -5.11, 0.0], [-2.555, -5.11, 0.0], [-5.11, -1.278, 0.903], [-2.555, -8.942, 0.903], [-2.555, -6.387, 0.903], [-2.555, -1.278, 0.903], [-5.11, -8.942, 0.903], [-5.11, -6.387, 0.903], [-5.11, -3.832, 0.903], [-2.555, -3.832, 0.903], [-3.832, -3.832, 1.807], [-3.832, -1.278, 1.807], [-6.387, -8.942, 1.807], [-1.278, -3.832, 1.807], [-1.278, -1.278, 1.807], [-3.832, -8.942, 1.807], [-3.832, -6.387, 1.807], [-6.387, -6.387, 1.807], [-3.832, -2.555, 2.71], [-3.832, 0.0, 2.71], [-6.387, -7.665, 2.71], [-1.278, -2.555, 2.71], [-1.278, 0.0, 2.71], [-3.832, -7.665, 2.71], [-3.832, -5.11, 2.71], [-6.387, -5.11, 2.71], [-2.555, -5.101, 3.613], [-2.553, -2.554, 3.606], [-2.556, -0.003, 3.604], [-5.11, -5.11, 3.609], [-5.106, -2.56, 3.61], [0.0, -0.002, 3.615], [-2.559, -7.661, 3.608], [-5.112, -7.665, 3.605], [-5.12, -8.945, 4.51], [-5.113, -6.386, 4.513], [-2.568, -8.935, 4.519], [-2.57, -6.383, 4.521], [-2.548, -3.82, 4.518], [-5.102, -3.828, 4.514], [-2.544, -1.286, 4.519], [-5.101, -1.296, 4.53], [-6.399, -8.938, 5.391], [-6.402, -6.354, 5.401], [-3.853, -8.933, 5.398], [-3.844, -6.341, 5.418], [-1.262, -3.847, 5.422], [-3.825, -3.831, 5.429], [-1.273, -1.316, 5.416], [-3.808, -1.308, 5.423], [-6.391, -10.206, 6.29], [-1.28, -5.106, 6.308], [-3.879, -7.665, 6.314], [-1.272, -0.02, 6.298], [-6.415, -7.694, 6.326], [-3.84, -5.075, 6.328], [-1.256, -2.556, 6.367], [-3.784, -2.56, 6.401], [-2.556, -0.096, 7.024], [-5.169, -7.386, 7.078], [-5.077, -2.641, 7.213], [-2.607, -7.627, 7.232], [-2.552, -10.225, 7.228], [-2.555, -5.09, 7.244], [-5.118, -5.062, 7.296], [-2.484, -2.883, 7.322], [-2.633, -6.393, 8.067], [-5.212, -6.373, 8.095], [-2.689, -8.997, 8.11], [-5.148, -3.777, 8.142], [-2.626, -0.407, 8.36], [-2.398, -1.693, 9.036], [-1.713, -3.642, 9.333], [-2.291, -8.468, 9.416], [-4.017, -6.988, 9.455], [-4.254, -0.316, 9.416], [-6.614, -6.391, 9.712], [-4.208, -3.058, 9.742], [-4.102, -9.722, 9.782], [-0.838, -1.674, 9.998], [-5.828, -8.427, 10.067], [-3.281, -5.018, 10.142], [-5.825, -2.944, 11.238], [-5.784, -9.739, 11.268], [-3.214, -6.299, 11.314], [-2.489, -1.603, 11.42], [-5.006, -5.002, 11.474], [-2.458, -8.414, 11.494], [-4.993, -0.904, 11.854], [-4.956, -7.68, 11.874], [-2.395, -4.284, 11.893], [-4.213, -2.984, 12.028], [-1.623, -6.39, 12.052], [-4.203, -9.806, 12.033], [-4.129, -4.235, 13.331], [-1.582, -0.842, 13.306], [-6.673, -7.634, 13.344], [-0.815, -2.932, 13.492], [-5.916, -9.748, 13.482], [-3.349, -6.322, 13.517], [-5.853, -5.616, 13.942], [-3.304, -2.22, 13.927], [-3.303, -9.036, 13.907], [-2.537, -4.312, 14.122], [-5.094, -0.916, 14.08], [-5.083, -7.716, 14.097], [-2.471, -5.562, 15.411], [-5.024, -2.171, 15.368], [-5.026, -8.972, 15.35], [-4.259, -4.263, 15.567], [-1.71, -0.862, 15.525], [-6.812, -7.65, 15.553], [-4.2, -6.948, 15.985], [-1.644, -3.55, 16.01], [-4.197, -0.154, 15.948], [-5.992, -5.636, 16.183], [-3.429, -2.248, 16.163], [-3.427, -9.051, 16.116]]}}], "notes_on_the_results": {"notes": ["the search could add or remove atoms at the chemical potentials given, as if from a reservoir, and the interface energy includes what that gained; had the two crystals been their only source, with pure elements left over, the same cells would give 5.84 J/m², or less if those elements reacted in turn"]}, "run_times": ["structure search with the learned potential PET-MAD, 4 runs (159 to 217 atoms): 814 to 1,444 s each on 16 vCPUs (AMD EPYC).", "r²SCAN relaxation in our DFT code, 2 runs (164 to 217 atoms): 289 to 668 s each on 16 vCPUs (AMD EPYC).", "r²SCAN single point in our DFT code (164 atoms): 347 s on 16 vCPUs (AMD EPYC).", "r²SCAN single point in our DFT code (217 atoms): 219 s on 16 vCPUs (AMD EPYC)."]}